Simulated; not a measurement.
{"formula": "CuAuSi", "space_group": "F-43m", "property": "Bader charges", "method": {"name": "r²SCAN, with Bader's analysis of the density", "program": "our DFT code", "known_error": "In our tests on over 100 crystals, our DFT code's and VASP's mean charges of an element differed by 0.01 e in the median, and by about 0.3 e at most, in perchlorates, where our DFT code's match a calculation with all the electrons."}, "notes": ["A Bader charge is not an oxidation state: in a salt it's usually smaller, and in an alloy it also counts how the atoms share the space.", "Our own script averages the atoms' charges, and gives any maximum of the density on a bond between two like atoms of a non-metal or metalloid to those atoms.", "Electrons between the atoms, as in an electride, count as an atom's unless the density has a maximum there.", "The values leave out spin–orbit coupling."], "structure": {"cell": {"a": 5.744}, "sites": [["Cu", "4a", 0, 0, 0], ["Au", "4b", 0.5, 0.5, 0.5], ["Si", "4c", 0.25, 0.25, 0.25]], "relaxed_in": "r²SCAN", "starting_structure": "a calculated one from the Open Quantum Materials Database"}, "values": {"mean_charges_e": {"Cu": 0.19, "Au": -0.85, "Si": 0.66}, "mean_basin_volumes_Å3": {"Cu": 12.8, "Au": 22.3, "Si": 12.2}}, "ground_state": {"method": "r²SCAN", "program": "our DFT code", "energy_above_hull_meV_per_atom": 73, "magnetic_order": "none"}, "run_times": {"this_property": ["Our DFT code, r²SCAN single point with Bader charges (3 atoms, 16×16×16 k-mesh): 21 s on 4 vCPUs (Intel Xeon)."]}}